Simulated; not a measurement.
{"what": "The passage of one Zn atom through monolayer 1H-WSe₂ with two Se vacancies, one in each face and as close as they can be.", "series": ["Metals through monolayer 1H-WSe₂ with two Se vacancies, one in each face and as close as they can be (the metal changes)", "Zn through openings in monolayer 1H-WSe₂ (the opening changes)", "Zn through sheets with two chalcogen vacancies, one in each face and as close as they can be (the sheet changes)"], "method": "Plane-wave PAW DFT in our DFT code, with a smooth cutoff about 450 eV, Gaussian smearing of 0.01 eV, a dipole correction and a search for lower electronic states at each minimum and top. Structures, and every value that names no other method, are from r²SCAN+rVV10 on Γ alone, at its own lattice constant. The values of HSE06+rVV10, rev-vdW-DF2, RPBE are single points at those structures, and not their own minima or saddles. HSE06's rVV10 has our DFT code's own fitted damping. RPBE has no dispersion. Each value under energies includes the change that r²SCAN+rVV10 gave on a Γ-centred 3×3 k-mesh. The periodic cell is neutral, with one guest, and the sheet free-standing, with no substrate, metal film or field. Energies are static, with no zero-point or thermal terms, and with collinear spin and no spin–orbit coupling.", "search": "The learned potential PET-MAD-S 1.6 proposed the structures: it dropped the atom on up to ten spots of each face (or of one, where they're alike) and put it at 16 random places in the sheet, all within 2.5 Å of the defect's middle, and relaxed 14 ways through, of which 2 had their minima relaxed in DFT. The minima and tops given here were then relaxed in r²SCAN+rVV10, with every atom free and the cell fixed, the tops by a climbing elastic band. The atom was also dropped into the widest channel in r²SCAN+rVV10 itself. The path is the lowest over all those hops, which may be joined through copies by symmetry. Hops that looked far lower than the highest weren't climbed. No path was tried on which the atom stays behind in place of one of the sheet's, so a lower route may exist. The landings and the path were chosen on the coarser k-mesh. In choosing the deepest minimum, one more within 0.15 eV of the lowest was also compared on the finer one.", "lab_check": "The barriers are unchecked, as we found no measured one for a metal's passage through a known opening. Against related measurements, mostly on supported sheets or bulk crystals, r²SCAN+rVV10 missed two of our marks. Taking a top under the free atom's energy plus 0.3 eV as passable, it gave 4 of 5 reported outcomes (3 of them inferred with DFT's help), but not the only one that was blocked, Au at bilayer silica. For K on graphene it gave a binding 46% (0.46 eV) stronger, and a height just over 7% lower, than those on graphite, against marks of 25% and 7%. It met our marks on 6 bond lengths in graphene's holes (1.2% off on average; 4 are EXAFS fits of N-doped carbon powders) and on adatoms' sites and magnetism (5 of 6 right, but not Co's site).", "known_errors": "The search can miss a lower path or minimum. A second one, with other random starts and twice the effort, moved 5 of 58 random cases' barriers by over 0.1 eV: one down by 0.4 eV (53%), and four up by 8 to 14%. Another learned potential led DFT to a barrier over 0.1 eV lower in 2 of 27 (by 4 to 5%), and to such a deeper minimum in 1 of 28 (by 7% of its binding). Cells about twice as large moved 10 barriers by 0.05 eV on average (1.5% of their mean, but 45% of the smallest), and their binding energies by up to 7%, though the cases that depend most on the k-mesh weren't among them. In 4 cases VASP, on the same structures, differed by up to 0.02 eV in the barrier (at most 8%) and up to 0.13 eV in the binding energy (29% of that one).", "definitions": "A minimum counts if the guest has pulled none of the sheet's atoms from its place and lies within 3.3 Å of the defect's axis, or else only where no other was found. A landing is the lowest such one that an atom dropped from that side relaxed into, which can lie within the sheet, or at which the proposed paths stopped at over 2.2 Å from the middle on that side, if the way from there has the same top. A barrier is the path's top over that landing, so it leaves out the energy to get away again afterwards. The binding energy is the free atom's and the empty sheet's, less that of the deepest minimum that counts, which needn't lie on the path. A height is over the sheet's middle plane, as that lies about the atom. The solid metal is hcp Zn.", "empty_sheet": {"cell": "W27Se52", "unstrained_lattice_constant_A": 3.299, "faces_are_alike": true, "widest_straight_channel_radius_to_the_nuclei_A": 1.79, "cell_moment_muB": {"r²SCAN+rVV10": 0.0, "HSE06+rVV10": 0.0, "rev-vdW-DF2": 0.0, "RPBE": 0.0}, "highest_filled_and_lowest_empty_level_from_the_upper_vacuum_eV": {"r²SCAN+rVV10": [-5.39, -4.09], "HSE06+rVV10": [-5.62, -3.93]}, "about": "This is the lowest form that was found from starts near the plain cut. One whose atoms have hopped to other sites could be lower.", "largest_move_as_the_opening_relaxed_A": 0.29}, "free_atom_moment_muB": {"r²SCAN+rVV10": 0.0, "HSE06+rVV10": 0.0, "rev-vdW-DF2": 0.0, "RPBE": 0.0}, "outcome": "In r²SCAN+rVV10 the cell's moment is 2 μB at the upper landing and 0 at the top, so the barrier assumes that the spin changes freely on the way.", "energies": {"barrier_from_above_eV": {"r²SCAN+rVV10": 1.89, "HSE06+rVV10": 1.88, "rev-vdW-DF2": 1.9, "RPBE": 2.11}, "binding_energy_eV": {"r²SCAN+rVV10": 0.33, "HSE06+rVV10": 0.36, "rev-vdW-DF2": -0.16, "RPBE": -0.63}, "top_over_the_free_atom_eV": {"r²SCAN+rVV10": 1.57, "HSE06+rVV10": 1.52, "rev-vdW-DF2": 2.06, "RPBE": 2.74}, "deepest_minimum_over_the_solid_metal_eV": {"r²SCAN+rVV10": 1.36}, "top_over_the_solid_metal_eV": {"r²SCAN+rVV10": 3.26}, "deepest_minimum_over_an_adatom_on_the_perfect_sheet_eV": {"r²SCAN+rVV10": -0.14, "HSE06+rVV10": -0.15, "rev-vdW-DF2": 0.3, "RPBE": 0.5}, "top_over_an_adatom_on_the_perfect_sheet_eV": {"r²SCAN+rVV10": 1.75, "HSE06+rVV10": 1.73, "rev-vdW-DF2": 2.2, "RPBE": 2.62}}, "agreement": {"barrier_from_above": "The 4 functionals span 0.23 eV (12% of r²SCAN+rVV10's value), and agree on the sign.", "binding_energy": "The 4 functionals span 0.99 eV (300% of r²SCAN+rVV10's value), and differ in sign.", "top_over_the_free_atom": "The 4 functionals span 1.22 eV (78% of r²SCAN+rVV10's value), and agree on the sign."}, "rates": {"about": "log₁₀ of the passages a second of an atom at the upper landing, by Arrhenius's law with an assumed, and not calculated, attempt frequency of 10¹³ per second. It leaves out getting away on the far side, and the atom's leaving by easier ways.", "at_100_C": {"r²SCAN+rVV10": -12.5, "HSE06+rVV10": -12.4, "rev-vdW-DF2": -12.7, "RPBE": -15.5, "spread_in_decades": 3.1}, "at_400_C": {"r²SCAN+rVV10": -1.2, "HSE06+rVV10": -1.1, "rev-vdW-DF2": -1.2, "RPBE": -2.8, "spread_in_decades": 1.7}}, "landing_from_above": {"height_A": 2.31, "nearest_neighbours_A": {"W": [2.8, 2.86, 2.86]}, "guest_hirshfeld_moment_muB": 0.63, "guest_bader_charge_e": 0.17, "largest_move_of_a_sheet_atom_A": 0.12, "cell_moment_muB": {"r²SCAN+rVV10": 2.0, "HSE06+rVV10": 2.0, "rev-vdW-DF2": 2.0, "RPBE": 2.0}, "highest_filled_and_lowest_empty_level_from_the_upper_vacuum_eV": {"r²SCAN+rVV10": [-4.79, -4.29], "HSE06+rVV10": [-4.99, -4.14]}}, "top_of_the_path": {"height_A": 1.11, "nearest_neighbours_A": {"W": [2.52, 2.6, 2.6]}, "guest_hirshfeld_moment_muB": 0.0, "guest_bader_charge_e": 0.1, "sheet_bonds_opened": ["W–W from 2.80 to 4.47 Å", "W–W from 2.80 to 4.44 Å"], "sheet_bonds_made": ["Se–W from 4.40 to 2.84 Å"], "largest_move_of_a_sheet_atom_A": 1.44, "cell_moment_muB": {"r²SCAN+rVV10": 0.0, "HSE06+rVV10": 0.0, "rev-vdW-DF2": 0.0, "RPBE": 0.0}, "highest_filled_and_lowest_empty_level_from_the_upper_vacuum_eV": {"r²SCAN+rVV10": [-4.8, -4.43], "HSE06+rVV10": [-5.04, -4.31]}, "energy_of_bending_the_sheet_alone_eV": 3.86}, "path": {"about": "From above to below, in r²SCAN+rVV10, without the finer mesh. Energies count from the landing from above, and the images' include the smearing's entropy.", "steps": [{"minimum_eV": 0.0, "height_A": 2.31, "nearest_neighbours_A": {"W": [2.8, 2.86, 2.86]}}, {"hop": "climbed", "top_eV": 1.82, "images_height_A": [2.31, 1.87, 1.46, 1.11, 0.81, 0.31, -0.41], "images_eV": [0.0, 0.03, 1.04, 1.82, 1.63, 1.49, 1.49], "images_cell_moment_muB": [2.0, 0.0, 0.0, 0.0, 0.0, 0.0, 0.0]}, {"minimum_eV": 1.49, "height_A": -0.41, "nearest_neighbours_A": {"W": [2.45, 2.54, 2.59], "Se": [2.6]}}, {"hop": "climbed", "top_eV": 1.81, "images_height_A": [-0.41, -0.82, -1.11, -1.38, -1.66, -1.9, -2.31], "images_eV": [1.49, 1.64, 1.81, 1.39, 0.37, 0.0, 0.0], "images_cell_moment_muB": [0.0, 0.0, 0.0, 0.0, 0.0, 0.0, 2.0]}, {"minimum_eV": 0.0, "height_A": -2.31, "nearest_neighbours_A": {"W": [2.8, 2.86, 2.86]}}], "crosses_this_far_from_the_axis_A": 1.0, "higher_paths_tops_eV": [2.59]}, "structures": {"about": "Cartesian positions in Å, from r²SCAN+rVV10, of the guest and of 24 of the sheet's atoms about its way.", "cell": [[14.846, 8.572, 0.0], [-14.846, 8.572, 0.0], [0.0, 0.0, 17.0]], "empty": ["W 3.25 -1.87 0.00", "W 1.40 0.81 0.00", "Se 3.16 0.02 1.65", "Se 3.16 0.02 -1.65", "W 4.89 0.95 0.00", "W -1.40 0.81 0.00", "W -3.27 3.76 0.00", "Se -1.59 2.73 1.65", "Se -1.59 2.73 -1.65", "W 0.00 3.75 0.00", "Se 1.59 2.73 1.65", "Se 1.59 2.73 -1.65", "W 3.27 3.76 0.00", "W -1.62 -4.71 0.00", "W -3.25 -1.87 0.00", "Se -1.56 -2.74 1.65", "Se -1.56 -2.74 -1.65", "W 1.62 -4.71 0.00", "W 0.00 -1.62 0.00", "Se 1.56 -2.74 1.65", "Se 1.56 -2.74 -1.65", "W -4.89 0.95 0.00", "Se -3.16 0.02 1.65", "Se -3.16 0.02 -1.65"], "landing_from_above": ["Zn 0.00 0.04 2.32", "W 3.28 -1.87 0.01", "W 1.51 0.77 0.00", "Se 3.24 0.01 1.68", "Se 3.22 0.01 -1.67", "W 4.92 0.95 -0.01", "W -1.51 0.77 0.00", "W -3.28 3.76 -0.01", "Se -1.62 2.73 1.65", "Se -1.60 2.73 -1.65", "W 0.00 3.74 0.01", "Se 1.62 2.73 1.65", "Se 1.60 2.73 -1.65", "W 3.28 3.76 -0.01", "W -1.63 -4.70 0.01", "W -3.28 -1.87 0.01", "Se -1.59 -2.75 1.67", "Se -1.57 -2.72 -1.63", "W 1.63 -4.70 0.01", "W 0.00 -1.58 0.04", "Se 1.59 -2.75 1.67", "Se 1.57 -2.72 -1.63", "W -4.92 0.95 -0.01", "Se -3.24 0.01 1.68", "Se -3.22 0.01 -1.66"], "top_of_the_path": ["Zn 0.62 0.40 1.17", "W 3.38 -1.95 0.03", "W 2.65 1.51 0.19", "Se 3.52 -0.21 1.81", "Se 3.35 -0.07 -1.64", "W 5.16 0.71 0.00", "W -1.72 0.57 0.05", "W -3.25 3.71 -0.01", "Se -1.59 2.66 1.64", "Se -1.54 2.60 -1.57", "W -0.01 3.89 0.03", "Se 1.57 3.12 1.81", "Se 1.61 2.91 -1.63", "W 3.19 4.09 0.00", "W -1.70 -4.73 0.00", "W -3.39 -1.95 0.03", "Se -1.75 -2.85 1.74", "Se -1.74 -2.80 -1.69", "W 1.59 -4.66 0.00", "W -0.37 -1.73 0.05", "Se 1.51 -2.68 1.64", "Se 1.48 -2.61 -1.56", "W -4.96 0.90 0.00", "Se -3.37 -0.08 1.74", "Se -3.31 -0.10 -1.70"]}, "run_times": ["relaxation with r²SCAN+rVV10 in our DFT code (3 atoms): 8 s on 8 vCPUs (AMD EPYC).", "starting structures, relaxed by the learned potential PET-MAD-S 1.6 (79 atoms): 44 s on 4 vCPUs (AMD EPYC).", "r²SCAN+rVV10 relaxations in our DFT code, with searches for lower electronic states, 18 runs (79 to 80 atoms): 139 to 485 s each on 16 vCPUs (AMD EPYC, Intel Xeon).", "a search for resting places and paths, by the learned potential PET-MAD-S 1.6 (80 atoms): 1,017 s on 8 vCPUs (AMD EPYC).", "r²SCAN+rVV10 climbing elastic band in our DFT code, with a search for lower electronic states at its top, 3 runs (80 atoms): 2,429 to 2,600 s each on 16 vCPUs (AMD EPYC).", "single points in our DFT code, with searches for lower electronic states, by r²SCAN+rVV10, rev-vdW-DF2, RPBE, 5 runs (1 to 80 atoms): 27 to 1,632 s each on 16 vCPUs (AMD EPYC, Intel Xeon 6975P-C).", "HSE06+rVV10 single point in our DFT code, started from r²SCAN+rVV10's, with searches for lower electronic states, 4 runs (1 to 80 atoms): 12 to 60 s each on one H200.", "single points in our DFT code, with searches for lower electronic states, by r²SCAN+rVV10 (79 atoms): 228 s on 16 vCPUs (AMD EPYC).", "r²SCAN+rVV10 relaxation of the solid metal in our DFT code (2 atoms): 20 s on 8 vCPUs (AMD EPYC)."]}